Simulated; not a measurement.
{"formula": "Pt6AgZn10", "space_group": "P-31m", "property": "plasma frequency and Fermi velocity", "method": {"name": "r²SCAN", "program": "The DFT code and BoltzTraP2 26.3.1", "known_error": "In our tests on 28 metals, its plasma frequencies missed the measured ones by 13% in the median and were mostly too high, most of all in the magnets Fe and FeSn, at 1.7 and 2.6 times the measured."}, "notes": ["BoltzTraP2 interpolated the bands from 5324 irreducible k-points. The sums over the Fermi surface are at 300 K, without spin–orbit coupling. The plasma frequency is Drude's, unscreened. All electrons are taken to have one mean free path λ, which isn't calculated. Correlations that make electrons heavier are left out."], "values": {"plasma_frequency_eV": 5.6, "rms_fermi_velocity_1e5_m_per_s": 7.68, "resistivity_times_mean_free_path_1e-16_ohm_m2": 12.8, "lowest_plasma_frequency_eV": 5.55, "highest_plasma_frequency_eV": 5.7, "resistivity_times_mean_free_path_along_best_axis_1e-16_ohm_m2": 12.0, "resistivity_times_mean_free_path_along_worst_axis_1e-16_ohm_m2": 13.2}, "structure": {"cell": {"a": 7.484, "c": 5.197}, "sites": [["Pt", "6k", 0.3648, 0, 0.2004], ["Ag", "1a", 0, 0, 0], ["Zn", "2c", "1/3", "2/3", 0], ["Zn", "2d", "1/3", "2/3", 0.5], ["Zn", "6k", 0.2923, 0, 0.6834]], "relaxed_in": "r²SCAN", "starting_structure": "a calculated one from the Alexandria database"}, "ground_state": {"method": "r²SCAN", "program": "dft", "energy_above_hull_meV_per_atom": 81, "magnetic_order": "none"}, "notes_on_the_results": {"notes": ["The plasma frequency is 5.55 eV in the ab plane and 5.70 along c, with a root mean square of 5.60. On their own k-mesh, these sums have 0.30 states per eV and atom at the Fermi level.", "The resistivity times λ is 13.2 × 10⁻¹⁶ Ω m² in the ab plane and 12.0 along c, with a harmonic mean of 12.8."]}, "run_times": {"this_property": ["r²SCAN single point with band energies, 18 runs (17 atoms, 162 k-points): from 11 s (bands at 44 k-points) to 1.7 min (bands at 887 k-points) on 16 vCPUs (Intel Xeon), summing to 18 min.", "BoltzTraP2, band interpolation and Boltzmann transport, 5 runs (17 atoms): from 8 s (7 bands, 108 irreducible k-points) to 45 s (7 bands, 1,963 irreducible k-points) on 4 vCPUs (AMD EPYC), summing to 87 s.", "BoltzTraP2, band interpolation and Boltzmann transport (17 atoms, 7 bands, 5,324 irreducible k-points): 1.7 min on 32 vCPUs (AMD EPYC).", "Together these used 5.7 vCPU-hours."]}}